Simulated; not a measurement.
{"formula": "RhAg2Au8", "space_group": "C2/m", "property": "relaxed structure and formation energy", "method": {"name": "r²SCAN", "program": "dft", "known_error": "On alloys and other crystals with few anions or none in our tests, it missed measured formation enthalpies by 0.05 eV per atom and volumes by 1.5% on average. Its competing phases and elements may have used any of our builds. Put on one zero, their energies agreed within 0.13 meV per atom in nine of ten, but about one magnetic run in fifty ended in another state."}, "notes": ["A learned potential took the relaxation's first steps, and DFT finished it. No distortion of lower symmetry was looked for, except any that an order of spins or orbitals brings, so the crystal may be unstable against one.", "The values with spin–orbit coupling rest on a further run, with no atom moved. All the others leave it out.", "The hull is built from a list of measured and predicted phases of these elements, in the same method. Most of those were relaxed by a learned potential and then loosely by DFT, which in a few left the potential's cell as it was.", "In our tests the cohesive energies of 22 transition metals missed by 0.4 eV per atom on average, and a compound carries its elements' errors in proportion.", "The states at the Fermi level are averaged over about 0.1 eV.", "A label such as Au1 counts that element's sites, in the structure's order.", "The formation energy is relative to fcc Rh, fcc Ag and fcc Au.", "Our list of phases has no other structure of this formula, so none was compared."], "values": {"formation_energy_eV_per_atom": 0.014, "energy_above_hull_meV_per_atom": 58, "cohesive_energy_eV_per_atom": 3.49, "band_gap_eV": 0.0, "states_at_fermi_level_per_eV_per_atom": 0.34, "unenhanced_sommerfeld_coefficient_mJ_per_K2_per_mol_of_atoms": 0.81, "density_g_per_cm3": 16.71, "volume_Å3_per_atom": 17.11, "magnetic_order": "none", "formation_energy_with_spin_orbit_eV_per_atom": 0.012, "band_gap_with_spin_orbit_eV": 0.0, "states_at_fermi_level_with_spin_orbit_per_eV_per_atom": 0.36, "dimensions_of_bonding": 3, "is_polar": false, "nearest_neighbours_Å": {"Ag–Au": 2.82, "Rh–Au": 2.83, "Au–Au": 2.88}, "neighbours": {"Rh": "8 Au (2 at 2.83, 2 at 2.84 and 4 at 2.85 Å) and 4 Ag at 2.91 Å [cuboctahedron]", "Ag": "10 Au at 2.82 to 2.92 Å and 2 Rh at 2.91 Å [cuboctahedron]", "Au1": "1 Rh at 2.83 Å, 9 Au at 2.88 to 2.96 Å and 2 Ag at 2.88 Å [cuboctahedron]", "Au2": "1 Rh at 2.84 Å, 3 Ag (2 at 2.87 and 1 at 2.92 Å) and 8 Au at 2.88 to 2.97 Å [cuboctahedron]", "Au3": "9 Au at 2.88 to 2.93 Å and 3 Ag (1 at 2.88 and 2 at 2.91 Å) [cuboctahedron]", "Au4": "2 Ag at 2.82 and 2.84 Å, 2 Rh at 2.85 Å and 8 Au at 2.88 to 2.96 Å [cuboctahedron]"}, "lowest_mixture_of_other_formulas": [{"formula": "AgAu3", "space_group": "Pm-3m", "share_of_atoms": 0.582, "formation_energy_eV_per_atom": -0.06, "structure_is_from": "the Materials Project"}, {"formula": "AgAu8", "space_group": "I4/mmm", "share_of_atoms": 0.327, "formation_energy_eV_per_atom": -0.028, "structure_is_from": "Alexandria"}, {"formula": "Rh", "share_of_atoms": 0.091}], "energy_above_that_mixture_meV_per_atom": 58}, "structure": {"cell": {"a": 14.73, "b": 4.135, "c": 6.396, "beta": 104.93}, "sites": [["Rh", "2a", 0, 0, 0], ["Ag", "4i", 0.3635, 0, 0.82], ["Au", "4i", 0.0893, 0, 0.4477], ["Au", "4i", 0.1787, 0, 0.9076], ["Au", "4i", 0.273, 0, 0.3628], ["Au", "4i", 0.4566, 0, 0.2646]], "relaxed_in": "r²SCAN", "before_relaxation": {"source": "a calculated one from the Alexandria database", "space_group": "C2/m", "cell": {"a": 14.942, "b": 4.144, "c": 6.481, "beta": 105.01}, "sites": [["Rh", "2a", 0, 0, 0], ["Ag", "4i", 0.3638, 0, 0.8202], ["Au", "4i", 0.0895, 0, 0.4483], ["Au", "4i", 0.1789, 0, 0.908], ["Au", "4i", 0.2731, 0, 0.363], ["Au", "4i", 0.4566, 0, 0.2657]]}}, "notes_on_the_results": {"notes": ["No lower state came from starting with parallel or opposed spins."]}, "run_times": {"relaxation_and_ground_state": ["The learned potential PET-MAD, first guess at the structure, which DFT may not use (11 atoms): 11 s on 4 vCPUs (AMD EPYC).", "r²SCAN single point, 5 runs (11 atoms): from 18 s (200 k-points, light settings) to 31 s (64 k-points, spin-polarised) on 4 vCPUs (Intel Xeon), summing to 2.0 min.", "r²SCAN single point, 8 runs: from 10 s (11 atoms, 200 k-points, spin-polarised, light settings) to 47 s (22 atoms, 120 k-points, spin-polarised, light settings) on 16 vCPUs (AMD EPYC), summing to 3.0 min.", "r²SCAN relaxation, 2 runs (11 atoms): 14 s (200 k-points, 6 steps) and 20 s (450 k-points, 4 steps) on 16 vCPUs.", "r²SCAN single point with band energies (11 atoms, 240 k-points, bands at 348 k-points): 26 s on 16 vCPUs (Intel Xeon).", "r²SCAN single point with density of states (11 atoms, 135 k-points, 1,080-point k-mesh for the density of states): 13 s on 16 vCPUs (AMD EPYC).", "r²SCAN+SOC single point with density of states (11 atoms, 135 k-points, 1,080-point k-mesh for the density of states): 63 s on 16 vCPUs (AMD EPYC).", "Together these used 93 vCPU-minutes."]}}